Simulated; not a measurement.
{"formula": "CsNaTe", "space_group": "P4/nmm", "property": "band gap under pressure", "method": {"name": "r²SCAN+rVV10, from cells of slightly less and more volume with the shape and atoms relaxed, at 0 K", "program": "dft", "known_error": "In our tests of r²SCAN on nine mostly stiff crystals without moments, the gap's dE/d ln V was on average 1.0 eV from the measured one and its dE/dP 7 meV per GPa, though a soft crystal's error per GPa can be many times that."}, "notes": ["The slopes leave out spin–orbit coupling, which can change them.", "The remaining notes are on the crystal's structure and ground state.", "The gap in r²SCAN+rVV10 is typically 20 to 30% too narrow, by our tests.", "With spin–orbit coupling a gap in r²SCAN+rVV10 is usually too narrow, so it needn't be nearer the real one than the gap without."], "caution": "The crystal's structure or ground state is in some doubt; see the notes after the results.", "structure": {"origin_choice": 2, "cell": {"a": 5.278, "c": 8.508}, "sites": [["Cs", "2c", 0.25, 0.25, 0.3449], ["Na", "2a", 0.75, 0.25, 0], ["Te", "2c", 0.25, 0.25, 0.7998]], "relaxed_in": "r²SCAN+rVV10", "starting_structure": "a calculated one from the Materials Project"}, "values": {"gap_slope_with_pressure_meV_per_GPa": 178, "gap_slope_with_log_volume_eV": -3.12, "least_direct_gap_slope_with_log_volume_eV": -3.53, "hydrostatic_bulk_modulus_GPa": 17.5}, "ground_state": {"method": "r²SCAN+rVV10", "program": "dft", "energy_above_hull_meV_per_atom": 0, "band_gap_eV": 2.6, "band_gap_with_spin_orbit_eV": 2.35, "magnetic_order": "none"}, "notes_on_the_results": {"notes": ["With 2% less and more volume (steps of 0.02 in ln V), and the shape and atoms relaxed, the pressure changes by +0.37 and −0.33 GPa, which is a bulk modulus of 17.5 GPa. Each 1% of volume changes a by 0.34% and c by 0.32%.", "The r²SCAN+rVV10 gap changes by +63 meV when squeezed and by −62 meV when stretched, so dE/d ln V is −3.12 eV and dE/dP is 178.3 meV per GPa.", "The least direct gap changes by +71 meV when squeezed and by −70 meV when stretched, so its dE/d ln V is −3.53 eV and its dE/dP is 201.7 meV per GPa.", "The remaining notes are on the crystal's structure and ground state.", "Learned potentials relaxed some other structures of this formula and put them higher, and DFT didn't calculate them, so one may still be lower."]}, "run_times": {"this_property": ["r²SCAN+rVV10 relaxation in a fixed cell, 5 runs (6 atoms, 150 k-points): from 8 s (1 step) to 18 s (4 steps) on 4 vCPUs (AMD EPYC), summing to 65 s.", "r²SCAN+rVV10 single point with band energies, 3 runs (6 atoms, 36 k-points): from 9 s (bands at 23 k-points) to 10 s (bands at 30 k-points) on 4 vCPUs (AMD EPYC), summing to 28 s.", "Together these used 6.2 vCPU-minutes."]}}